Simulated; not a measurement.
{"formula": "MoO3", "space_group": "Pnma", "property": "the gap in a hybrid that is tuned to an exact condition in this crystal", "method": {"name": "an optimally tuned hybrid, starting from the crystal as relaxed in r²SCAN+rVV10", "program": "Our DFT code; Quantum ESPRESSO 7.5 and the patched development version 8.0dev_s227 for the tuning; Wannier90 4.0.3", "run_in": "an optimally tuned hybrid with spin–orbit coupling", "in_general": "It is a PBE-based variant of Wing et al.'s hybrid (arXiv:2012.03278). Exact exchange has a share 1/ε∞ at long range. At short range it is tuned until removing an electron from a valence Wannier function costs its level's depth. Elements beyond Ni bring spin–orbit coupling. On 16 simple solids' measured cells, ours missed measured gaps by 0.13 eV on average, 0.4 at worst, allowing for omitted zero-point motion. Quantum ESPRESSO gives the energies, Wannier90 the function, pydefect the images' term and our DFT code the bands. Our own scripts find the share and the function's level and spread, and take spin–orbit coupling and off-mesh edges from a simpler hybrid.", "caveats": ["With r²SCAN's permittivity in place of a hybrid's, this version's gaps lay 0.1 eV under the published method's on average in 16 solids, and 0.3 eV under at most."]}, "notes": ["The crystal as relaxed in r²SCAN+rVV10 was calculated, with no atom moved, in a hybrid based on PBE whose share of exact exchange changes smoothly with the distance between electrons, from one value to another, and is half-way at 1.3 Å. That distance, set by a range parameter of 0.2 per bohr, is held fixed. Quantum ESPRESSO and Wannier90 tuned the share, and our DFT code gave the bands.", "The share at short range was tuned on a Wannier function of the topmost isolated valence bands (9 per formula unit), the one whose mean level was highest in a first trial. Its centre is at O, and its spread is 1.05 Å²."], "values": {"band_gap_by_the_optimally_tuned_hybrid_in_eV": 3.59, "excess_of_the_least_direct_gap_over_the_band_gap_by_the_optimally_tuned_hybrid_in_eV": 0.93, "tuned_share_of_exact_exchange_at_short_range_in_%": 19.8, "spread_of_the_Wannier_function_that_it's_tuned_on_in_Å²": 1.05}, "structure": {"cell": {"a": 13.766, "b": 3.677, "c": 3.907}, "sites": [["Mo", "4c", 0.105, 0.25, 0.0779], ["O", "4c", 0.0889, 0.25, 0.5205], ["O", "4c", 0.2256, 0.25, 0.0345], ["O", "4c", 0.4338, 0.25, 0.4999]], "relaxed_in": "r²SCAN+rVV10", "starting_structure": "a measured one from the Crystallography Open Database"}, "notes_on_the_results": {"notes": ["At long range the share is 19.7%, the inverse of the electronic permittivity, which by perturbation theory in r²SCAN is 5.06, the mean of the principal values 4.15, 5.26 and 5.78.", "In exact theory, taking an electron out of the highest filled level costs just that level's depth. A solid's bands are too spread out to show whether a hybrid obeys this, so it is asked of the function. In a cell of 80 atoms, with 0.34 eV added for the hole's periodic images, taking the electron out cost 0.04 eV more than the depth at a share of 19%, and 0.35 eV less than the depth at a share of 28%. A straight line through those gives the tuned share, 19.8%. An error of a tenth in the images' term would move that by 0.8 points.", "Band gap in the tuned hybrid, with spin–orbit coupling: 3.59 eV, indirect, from the zone-boundary point k = (0, 0.5, 0.5) to Γ. The least direct gap is 4.52 eV, at Γ. Without the coupling the band gap is the same. Here k is in the reciprocal axes of the conventional cell."]}, "run_times": {"this_calculation": ["Our DFT code, r²SCAN DFPT permittivity and Born charges with their ground state (16 atoms, 50 k-points, 144-point k-mesh for the field's response in a reduced basis): 2.3 min on 16 vCPUs (AMD EPYC).", "pydefect, image-charge correction: 2 s on 4 vCPUs (AMD EPYC).", "Our DFT code, PBE-based global hybrid single point with band energies (16 atoms, 50 k-points, bands at 5 k-points): 44 s on 16 vCPUs (AMD EPYC).", "Our DFT code, range-separated hybrid single point (16 atoms, 50 k-points): 22 s on 16 vCPUs (AMD EPYC).", "Our DFT code, r²SCAN+SOC single point with band energies (16 atoms, 32 k-points, with a search for the band edges over many further k-points): 2.5 min on 16 vCPUs (AMD EPYC).", "Our DFT code, PBE-based global hybrid+SOC single point with band energies (16 atoms, 50 k-points, bands at 1 k-point): 3.4 min on 16 vCPUs (AMD EPYC)."]}}